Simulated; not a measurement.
{"material": "amorphous Hf₀.₈Mg₀.₂O₁.₈ on 4H-SiC", "family": "amorphous insulators on GaN and silicon carbide", "design": {"channel": "4H-SiC", "host": "Hf", "guest": "Mg", "share": 0.2, "nitrogen": 0}, "what": "one periodic stack of amorphous Hf₀.₈Mg₀.₂O₁.₈ and 4H-SiC(0001), with two interfaces", "formula": "Hf28Mg7C120H24O75Si120", "method": "Quenched from the melt with the learned potential PET-MAD, and partly relaxed in r²SCAN with the channel's inner planes held. The barriers use this stack's line-up, HSE06 edges for the channel, and dielectric-dependent PBE0 edges for the vibrating glass. The channel is two mirrored halves, whose backs are capped with hydrogen and face each other across a gap.", "check_against_measurements": {"summary": "Barriers for holes were compared with 18 photoemission values from three groups, mostly of simple oxides on GaN. A change of insulator within one group's values was 0.63 eV off, against 1.03 eV for predicting no change, but among the metal oxides alone it was hardly better than predicting no change. Barriers for electrons failed the same check (1.6 eV off, no better than no change), and oxynitrides, the interface's own dipole and the other properties are unchecked.", "properties": {"barrier for holes": {"bar": "missed, with an error in a change of 0.63 eV, where 0.5 was allowed and predicting no change gives 1.03", "least_change_taken_as_resolved": "0.65 eV"}}, "failed": {"barrier for electrons": "an error in a change of 1.63 eV, against a bar of 0.50 and 1.60 for predicting no change"}}, "known_limit": "Against 12 measured cases on GaN and SiC, ten of this method's conduction edges were within about 0.8 eV, as often high as low. MgO's was about 3 eV too low, and that of an oxide of Al and Ti 1.5 eV too high. So a change in the barrier for electrons between insulators was no better than predicting none.", "caveats": ["By our own rule, a cell is partly crystallised if its cations' strongest Bragg peak is over half a perfect crystal's. Glassy ones have 0.15 to 0.4 of it, and some lie between.", "The hybrid's gaps of these glasses can miss those of real films by about 2 eV either way. Silica's is 9.9 eV against a measured 8.9 (Afanas'ev and Stesmans, 2000), and MgO's barriers on GaN are 2.3 eV for holes and 0.1 for electrons, against a measured 1.2 and 2.8 (Supardan and colleagues, 2019)."], "against_photoemission": "This very pair wasn't compared. In the check's HfO₂ on 4H-SiC, the insulator's conduction edge over the channel's valence edge is 0.23 eV above one group's measured value, and the barrier for holes is 0.57 eV above one group's measured value. This design may miss by another amount.", "quench_ps": 13.8, "partly_crystallised": false, "strongest_bragg_peak_of_the_cations": 0.27, "barriers_ev": {"electrons": 0.614, "holes": 2.438}, "r2scan_gap_at_one_k_point_ev": 2.656, "largest_force_left_ev_angstrom": 0.063, "structure_from_learned_potential": {"lattice_angstrom": [[9.228, 5.328, 0.0], [-9.228, 5.328, 0.0], [0.0, 0.0, 43.621]], "sites_fractional": [["Si", 0.0003, 0.5004, 0.6285], ["Si", 0.1667, 0.8353, 0.6285], ["Si", 0.0002, 0.001, 0.6278], ["Si", 0.1658, 0.3367, 0.6273], ["Si", 0.3322, 0.6698, 0.6306], ["Si", 0.3337, 0.1719, 0.6274], ["Si", 0.5021, 0.5028, 0.6284], ["Si", 0.6665, 0.8355, 0.6282], ["Si", 0.4978, 0.0016, 0.6273], ["Si", 0.6688, 0.3365, 0.6289], ["Si", 0.833, 0.6701, 0.629], ["Si", 0.8295, 0.1649, 0.6278], ["C", 0.1658, 0.6679, 0.6145], ["C", 0.3321, 0.0031, 0.6138], ["C", 0.1656, 0.1683, 0.6135], ["C", 0.3355, 0.5038, 0.6144], ["C", 0.5001, 0.8349, 0.6141], ["C", 0.5026, 0.3365, 0.6142], ["C", 0.667, 0.6694, 0.6143], ["C", 0.8333, 0.0007, 0.614], ["C", 0.6657, 0.1692, 0.6138], ["C", 0.8338, 0.5035, 0.6146], ["C", 0.9994, 0.834, 0.6141], ["C", 0.997, 0.3324, 0.6137], ["Si", 0.1665, 0.6667, 0.571], ["Si", 0.3328, 0.0002, 0.5705], ["Si", 0.1664, 0.1668, 0.5703], ["Si", 0.3341, 0.5013, 0.5709], ["Si", 0.4998, 0.8331, 0.5708], ["Si", 0.5006, 0.3338, 0.5706], ["Si", 0.6665, 0.6671, 0.5706], ["Si", 0.8333, 0.0002, 0.5705], ["Si", 0.6665, 0.1674, 0.5705], ["Si", 0.8335, 0.5008, 0.5709], ["Si", 0.9997, 0.833, 0.5706], ["Si", 0.9993, 0.3331, 0.5705], ["C", 0.1667, 0.5, 0.5562], ["C", 0.3333, 0.8333, 0.5562], ["C", 0.1667, 1.0, 0.5562], ["C", 0.3333, 0.3333, 0.5562], ["C", 0.5, 0.6667, 0.5562], ["C", 0.5, 0.1667, 0.5562], ["C", 0.6667, 0.5, 0.5562], ["C", 0.8333, 0.8333, 0.5562], ["C", 0.6667, 1.0, 0.5562], ["C", 0.8333, 0.3333, 0.5562], ["C", 0.0, 0.6667, 0.5562], ["C", 0.0, 0.1667, 0.5562], ["Si", 0.1667, 0.5, 0.5128], ["Si", 0.3333, 0.8333, 0.5128], ["Si", 0.1667, 1.0, 0.5128], ["Si", 0.3333, 0.3333, 0.5128], ["Si", 0.5, 0.6667, 0.5128], ["Si", 0.5, 0.1667, 0.5128], ["Si", 0.6667, 0.5, 0.5128], ["Si", 0.8333, 0.8333, 0.5128], ["Si", 0.6667, 1.0, 0.5128], ["Si", 0.8333, 0.3333, 0.5128], ["Si", 0.0, 0.6667, 0.5128], ["Si", 0.0, 0.1667, 0.5128], ["C", 0.1667, 0.6667, 0.4983], ["C", 0.3333, 0.0, 0.4983], ["C", 0.1667, 0.1667, 0.4983], ["C", 0.3333, 0.5, 0.4983], ["C", 0.5, 0.8333, 0.4983], ["C", 0.5, 0.3333, 0.4983], ["C", 0.6667, 0.6667, 0.4983], ["C", 0.8333, 0.0, 0.4983], ["C", 0.6667, 0.1667, 0.4983], ["C", 0.8333, 0.5, 0.4983], ["C", 0.0, 0.8333, 0.4983], ["C", 0.0, 0.3333, 0.4983], ["Si", 0.1667, 0.6667, 0.4551], ["Si", 0.3333, 0.0, 0.4551], ["Si", 0.1667, 0.1667, 0.4551], ["Si", 0.3333, 0.5, 0.4551], ["Si", 0.5, 0.8333, 0.4551], ["Si", 0.5, 0.3333, 0.4551], ["Si", 0.6667, 0.6667, 0.4551], ["Si", 0.8333, 0.0, 0.4551], ["Si", 0.6667, 0.1667, 0.4551], ["Si", 0.8333, 0.5, 0.4551], ["Si", 0.0, 0.8333, 0.4551], ["Si", 0.0, 0.3333, 0.4551], ["C", 1.0, 0.5, 0.4408], ["C", 0.1667, 0.8333, 0.4408], ["C", 0.0, 0.0, 0.4408], ["C", 0.1667, 0.3333, 0.4408], ["C", 0.3333, 0.6667, 0.4408], ["C", 0.3333, 0.1667, 0.4408], ["C", 0.5, 0.5, 0.4408], ["C", 0.6667, 0.8333, 0.4408], ["C", 0.5, 1.0, 0.4408], ["C", 0.6667, 0.3333, 0.4408], ["C", 0.8333, 0.6667, 0.4408], ["C", 0.8333, 0.1667, 0.4408], ["Si", 1.0, 0.5, 0.3973], ["Si", 0.1667, 0.8333, 0.3973], ["Si", 0.0, 0.0, 0.3973], ["Si", 0.1667, 0.3333, 0.3973], ["Si", 0.3333, 0.6667, 0.3973], ["Si", 0.3333, 0.1667, 0.3973], ["Si", 0.5, 0.5, 0.3973], ["Si", 0.6667, 0.8333, 0.3973], ["Si", 0.5, 1.0, 0.3973], ["Si", 0.6667, 0.3333, 0.3973], ["Si", 0.8333, 0.6667, 0.3973], ["Si", 0.8333, 0.1667, 0.3973], ["C", 0.1667, 0.6667, 0.3829], ["C", 0.3333, 0.0, 0.3829], ["C", 0.1667, 0.1667, 0.3829], ["C", 0.3333, 0.5, 0.3829], ["C", 0.5, 0.8333, 0.3829], ["C", 0.5, 0.3333, 0.3829], ["C", 0.6667, 0.6667, 0.3829], ["C", 0.8333, 0.0, 0.3829], ["C", 0.6667, 0.1667, 0.3829], ["C", 0.8333, 0.5, 0.3829], ["C", 0.0, 0.8333, 0.3829], ["C", 0.0, 0.3333, 0.3829], ["H", 0.1667, 0.6667, 0.3584], ["H", 0.3333, 0.0, 0.3584], ["H", 0.1667, 0.1667, 0.3584], ["H", 0.3333, 0.5, 0.3584], ["H", 0.5, 0.8333, 0.3584], ["H", 0.5, 0.3333, 0.3584], ["H", 0.6667, 0.6667, 0.3584], ["H", 0.8333, 0.0, 0.3584], ["H", 0.6667, 0.1667, 0.3584], ["H", 0.8333, 0.5, 0.3584], ["H", 0.0, 0.8333, 0.3584], ["H", 0.0, 0.3333, 0.3584], ["Si", 0.0003, 0.5022, 0.0006], ["Si", 0.1646, 0.8369, 0.0003], ["Si", 0.0003, 0.0026, 0.9995], ["Si", 0.1653, 0.3322, 0.999], ["Si", 0.3304, 0.67, 0.9989], ["Si", 0.3361, 0.1684, 0.9988], ["Si", 0.5011, 0.5014, 0.9981], ["Si", 0.6685, 0.8336, 0.0], ["Si", 0.4993, 0.0009, 0.0009], ["Si", 0.6659, 0.335, 0.9998], ["Si", 0.8309, 0.6682, 0.9977], ["Si", 0.8329, 0.1691, 0.0005], ["C", 0.1652, 0.6688, 0.0147], ["C", 0.3331, 0.0006, 0.0145], ["C", 0.167, 0.1677, 0.014], ["C", 0.3323, 0.5015, 0.0123], ["C", 0.5006, 0.8334, 0.0138], ["C", 0.5007, 0.3361, 0.014], ["C", 0.6663, 0.6674, 0.014], ["C", 0.8332, 0.0022, 0.0139], ["C", 0.6668, 0.1681, 0.0146], ["C", 0.8336, 0.5028, 0.0133], ["C", 0.9967, 0.8346, 0.0136], ["C", 0.9998, 0.3345, 0.0141], ["Si", 0.1665, 0.667, 0.0577], ["Si", 0.3332, 0.0002, 0.0576], ["Si", 0.1669, 0.1669, 0.0573], ["Si", 0.3334, 0.5001, 0.0567], ["Si", 0.4999, 0.8329, 0.0575], ["Si", 0.5, 0.334, 0.0572], ["Si", 0.6667, 0.6666, 0.0573], ["Si", 0.8334, 0.0004, 0.0576], ["Si", 0.6667, 0.167, 0.0578], ["Si", 0.8332, 0.5009, 0.0572], ["Si", 0.9991, 0.8334, 0.0573], ["Si", 0.0001, 0.3335, 0.0577], ["C", 0.1667, 0.5, 0.072], ["C", 0.3333, 0.8333, 0.072], ["C", 0.1667, 1.0, 0.072], ["C", 0.3333, 0.3333, 0.072], ["C", 0.5, 0.6667, 0.072], ["C", 0.5, 0.1667, 0.072], ["C", 0.6667, 0.5, 0.072], ["C", 0.8333, 0.8333, 0.072], ["C", 0.6667, 1.0, 0.072], ["C", 0.8333, 0.3333, 0.072], ["C", 0.0, 0.6667, 0.072], ["C", 0.0, 0.1667, 0.072], ["Si", 0.1667, 0.5, 0.1154], ["Si", 0.3333, 0.8333, 0.1154], ["Si", 0.1667, 1.0, 0.1154], ["Si", 0.3333, 0.3333, 0.1154], ["Si", 0.5, 0.6667, 0.1154], ["Si", 0.5, 0.1667, 0.1154], ["Si", 0.6667, 0.5, 0.1154], ["Si", 0.8333, 0.8333, 0.1154], ["Si", 0.6667, 1.0, 0.1154], ["Si", 0.8333, 0.3333, 0.1154], ["Si", 0.0, 0.6667, 0.1154], ["Si", 0.0, 0.1667, 0.1154], ["C", 0.1667, 0.6667, 0.1299], ["C", 0.3333, 0.0, 0.1299], ["C", 0.1667, 0.1667, 0.1299], ["C", 0.3333, 0.5, 0.1299], ["C", 0.5, 0.8333, 0.1299], ["C", 0.5, 0.3333, 0.1299], ["C", 0.6667, 0.6667, 0.1299], ["C", 0.8333, 0.0, 0.1299], ["C", 0.6667, 0.1667, 0.1299], ["C", 0.8333, 0.5, 0.1299], ["C", 0.0, 0.8333, 0.1299], ["C", 0.0, 0.3333, 0.1299], ["Si", 0.1667, 0.6667, 0.1732], ["Si", 0.3333, 0.0, 0.1732], ["Si", 0.1667, 0.1667, 0.1732], ["Si", 0.3333, 0.5, 0.1732], ["Si", 0.5, 0.8333, 0.1732], ["Si", 0.5, 0.3333, 0.1732], ["Si", 0.6667, 0.6667, 0.1732], ["Si", 0.8333, 0.0, 0.1732], ["Si", 0.6667, 0.1667, 0.1732], ["Si", 0.8333, 0.5, 0.1732], ["Si", 0.0, 0.8333, 0.1732], ["Si", 0.0, 0.3333, 0.1732], ["C", 1.0, 0.5, 0.1875], ["C", 0.1667, 0.8333, 0.1875], ["C", 0.0, 0.0, 0.1875], ["C", 0.1667, 0.3333, 0.1875], ["C", 0.3333, 0.6667, 0.1875], ["C", 0.3333, 0.1667, 0.1875], ["C", 0.5, 0.5, 0.1875], ["C", 0.6667, 0.8333, 0.1875], ["C", 0.5, 1.0, 0.1875], ["C", 0.6667, 0.3333, 0.1875], ["C", 0.8333, 0.6667, 0.1875], ["C", 0.8333, 0.1667, 0.1875], ["Si", 1.0, 0.5, 0.2309], ["Si", 0.1667, 0.8333, 0.2309], ["Si", 0.0, 0.0, 0.2309], ["Si", 0.1667, 0.3333, 0.2309], ["Si", 0.3333, 0.6667, 0.2309], ["Si", 0.3333, 0.1667, 0.2309], ["Si", 0.5, 0.5, 0.2309], ["Si", 0.6667, 0.8333, 0.2309], ["Si", 0.5, 1.0, 0.2309], ["Si", 0.6667, 0.3333, 0.2309], ["Si", 0.8333, 0.6667, 0.2309], ["Si", 0.8333, 0.1667, 0.2309], ["C", 0.1667, 0.6667, 0.2453], ["C", 0.3333, 0.0, 0.2453], ["C", 0.1667, 0.1667, 0.2453], ["C", 0.3333, 0.5, 0.2453], ["C", 0.5, 0.8333, 0.2453], ["C", 0.5, 0.3333, 0.2453], ["C", 0.6667, 0.6667, 0.2453], ["C", 0.8333, 0.0, 0.2453], ["C", 0.6667, 0.1667, 0.2453], ["C", 0.8333, 0.5, 0.2453], ["C", 0.0, 0.8333, 0.2453], ["C", 0.0, 0.3333, 0.2453], ["H", 0.1667, 0.6667, 0.2699], ["H", 0.3333, 0.0, 0.2699], ["H", 0.1667, 0.1667, 0.2699], ["H", 0.3333, 0.5, 0.2699], ["H", 0.5, 0.8333, 0.2699], ["H", 0.5, 0.3333, 0.2699], ["H", 0.6667, 0.6667, 0.2699], ["H", 0.8333, 0.0, 0.2699], ["H", 0.6667, 0.1667, 0.2699], ["H", 0.8333, 0.5, 0.2699], ["H", 0.0, 0.8333, 0.2699], ["H", 0.0, 0.3333, 0.2699], ["O", 0.1585, 0.679, 0.7389], ["O", 0.3504, 0.4247, 0.8729], ["Hf", 0.8959, 0.2046, 0.8266], ["Hf", 0.321, 0.36, 0.6929], ["O", 0.1456, 0.8725, 0.8568], ["Hf", 0.1018, 0.0654, 0.8004], ["O", 0.1483, 0.3177, 0.9611], ["Mg", 0.1128, 0.2831, 0.7481], ["O", 0.1671, 0.5105, 0.9125], ["O", 0.0061, 0.6406, 0.9008], ["O", 0.2327, 0.2377, 0.7749], ["Hf", 0.7385, 0.7315, 0.7794], ["O", 0.5704, 0.3314, 0.8377], ["O", 0.8083, 0.1525, 0.6659], ["O", 0.7313, 0.6789, 0.7254], ["O", 0.8356, 0.1746, 0.9612], ["O", 0.1716, 0.3443, 0.6643], ["O", 0.1619, 0.4719, 0.7735], ["O", 0.2363, 0.9821, 0.7879], ["Hf", 0.423, 0.1147, 0.8094], ["O", 0.0989, 0.3364, 0.8411], ["O", 0.3793, 0.4642, 0.8113], ["O", 0.0124, 0.5025, 0.962], ["O", 0.5224, 0.6283, 0.7622], ["O", 0.9483, 0.1467, 0.7842], ["Hf", 0.8554, 0.3269, 0.6937], ["O", 0.822, 0.5649, 0.8472], ["Hf", 0.9886, 0.4975, 0.7586], ["Hf", 0.5503, 0.5352, 0.8404], ["Mg", 0.4992, 0.8382, 0.9389], ["O", 0.0158, 0.1765, 0.9079], ["O", 0.5338, 0.1791, 0.8963], ["O", 0.8189, 0.6744, 0.6673], ["Hf", 0.4365, 0.4069, 0.769], ["O", 0.7866, 0.9815, 0.7225], ["O", 0.5104, 0.2607, 0.7752], ["O", 0.2751, 0.1555, 0.8348], ["Hf", 0.1879, 0.0181, 0.695], ["Hf", 0.0406, 0.6644, 0.8566], ["O", 0.2329, 0.1076, 0.8979], ["O", 0.3077, 0.4628, 0.7298], ["O", 0.1518, 0.8302, 0.9629], ["Hf", 0.7006, 0.3684, 0.8774], ["O", 0.5114, 0.4953, 0.6667], ["Hf", 0.7534, 0.0927, 0.7615], ["Hf", 0.8367, 0.9886, 0.9303], ["O", 0.1749, 0.1822, 0.7148], ["O", 0.9525, 0.8819, 0.7806], ["Hf", 0.0047, 0.3417, 0.9322], ["O", 0.1731, 0.8495, 0.666], ["Hf", 0.661, 0.6336, 0.9293], ["Mg", 0.2779, 0.7911, 0.6962], ["Mg", 0.8138, 0.8913, 0.8579], ["O", 0.8252, 0.4641, 0.7208], ["Hf", 0.7744, 0.441, 0.8088], ["Hf", 0.6144, 0.964, 0.6947], ["Hf", 0.2244, 0.535, 0.818], ["O", 0.7328, 0.0142, 0.8419], ["Hf", 0.3483, 0.6034, 0.8866], ["O", 0.4978, 0.3634, 0.7215], ["Hf", 0.6837, 0.5063, 0.6988], ["O", 0.3363, 0.1663, 0.9624], ["O", 0.4573, 0.8182, 0.7209], ["O", 0.8215, 0.3234, 0.9095], ["O", 0.497, 0.999, 0.6647], ["O", 0.9628, 0.3187, 0.7304], ["O", 0.997, 0.064, 0.8417], ["O", 0.6782, 0.8377, 0.9614], ["O", 0.2135, 0.6356, 0.8567], ["O", 0.8172, 0.6656, 0.9602], ["O", 0.6705, 0.0074, 0.9158], ["Hf", 0.5466, 0.8834, 0.819], ["O", 0.6356, 0.5104, 0.8916], ["O", 0.4402, 0.9853, 0.8427], ["O", 0.9953, 0.0103, 0.9614], ["O", 0.0195, 0.8729, 0.72], ["O", 0.9898, 0.481, 0.6658], ["O", 0.824, 0.3003, 0.784], ["O", 0.362, 0.7294, 0.7944], ["O", 0.8081, 0.8347, 0.9019], ["O", 0.6663, 0.3236, 0.9627], ["O", 0.713, 0.7396, 0.8265], ["O", 0.4735, 0.6914, 0.8479], ["O", 0.802, 0.312, 0.8442], ["Hf", 0.179, 0.2146, 0.8677], ["Hf", 0.8466, 0.8537, 0.6989], ["O", 0.5674, 0.0489, 0.7886], ["O", 0.6796, 0.8466, 0.6668], ["O", 0.3266, 0.8342, 0.9073], ["O", 0.6317, 0.517, 0.7961], ["O", 0.9988, 0.9888, 0.6656], ["Hf", 0.1495, 0.6887, 0.9345], ["Hf", 0.6407, 0.1675, 0.9342], ["Hf", 0.3277, 0.9917, 0.8813], ["O", 0.5126, 0.6901, 0.9139], ["O", 0.5146, 0.5119, 0.9608], ["O", 0.3291, 0.1858, 0.6651], ["O", 0.6805, 0.8942, 0.7816], ["O", 0.6842, 0.3484, 0.6673], ["Hf", 0.3527, 0.6562, 0.751], ["O", 0.883, 0.6011, 0.7746], ["O", 0.0264, 0.5433, 0.8123], ["O", 0.3304, 0.6806, 0.6671], ["Mg", 0.1815, 0.1552, 0.9399], ["Mg", 0.0888, 0.8233, 0.7588], ["Mg", 0.4948, 0.1697, 0.7347], ["O", 0.6639, 0.1438, 0.7223], ["O", 0.3232, 0.6901, 0.9617], ["O", 0.5081, 0.0028, 0.9631], ["O", 0.3284, 0.9959, 0.719]]}, "structure_after_r2scan": {"lattice_angstrom": [[9.228, 5.328, 0.0], [-9.228, 5.328, 0.0], [0.0, 0.0, 43.621]], "sites_fractional": [["Si", 0.0007, 0.4984, 0.6288], ["Si", 0.1671, 0.8326, 0.6285], ["Si", 0.0004, 0.9986, 0.6279], ["Si", 0.166, 0.3342, 0.6276], ["Si", 0.3327, 0.6667, 0.6305], ["Si", 0.3344, 0.1695, 0.6274], ["Si", 0.5022, 0.5001, 0.6286], ["Si", 0.6667, 0.8332, 0.6282], ["Si", 0.4976, 0.9991, 0.6278], ["Si", 0.6694, 0.3339, 0.6291], ["Si", 0.8326, 0.6672, 0.6289], ["Si", 0.8296, 0.1625, 0.628], ["C", 0.1662, 0.6657, 0.6146], ["C", 0.3324, 0.0009, 0.6139], ["C", 0.1659, 0.1664, 0.6137], ["C", 0.3354, 0.5011, 0.6145], ["C", 0.5003, 0.833, 0.6143], ["C", 0.5031, 0.3343, 0.6143], ["C", 0.6667, 0.667, 0.6144], ["C", 0.8337, 0.9989, 0.6141], ["C", 0.6655, 0.1666, 0.6141], ["C", 0.8342, 0.5013, 0.6148], ["C", 0.9995, 0.8317, 0.6142], ["C", 0.9974, 0.3306, 0.614], ["Si", 0.1665, 0.6663, 0.5711], ["Si", 0.3331, 0.0001, 0.5705], ["Si", 0.1662, 0.1664, 0.5705], ["Si", 0.3341, 0.5007, 0.571], ["Si", 0.4999, 0.8328, 0.5709], ["Si", 0.5007, 0.3334, 0.5707], ["Si", 0.6663, 0.6666, 0.5707], ["Si", 0.8334, 1.0, 0.5705], ["Si", 0.6663, 0.1669, 0.5706], ["Si", 0.8336, 0.5005, 0.571], ["Si", 0.9997, 0.8325, 0.5707], ["Si", 0.9993, 0.3327, 0.5706], ["C", 0.1667, 0.5, 0.5562], ["C", 0.3333, 0.8333, 0.5562], ["C", 0.1667, 1.0, 0.5562], ["C", 0.3333, 0.3333, 0.5562], ["C", 0.5, 0.6667, 0.5562], ["C", 0.5, 0.1667, 0.5562], ["C", 0.6667, 0.5, 0.5562], ["C", 0.8333, 0.8333, 0.5562], ["C", 0.6667, 1.0, 0.5562], ["C", 0.8333, 0.3333, 0.5562], ["C", 0.0, 0.6667, 0.5562], ["C", 0.0, 0.1667, 0.5562], ["Si", 0.1667, 0.5, 0.5128], ["Si", 0.3333, 0.8333, 0.5128], ["Si", 0.1667, 1.0, 0.5128], ["Si", 0.3333, 0.3333, 0.5128], ["Si", 0.5, 0.6667, 0.5128], ["Si", 0.5, 0.1667, 0.5128], ["Si", 0.6667, 0.5, 0.5128], ["Si", 0.8333, 0.8333, 0.5128], ["Si", 0.6667, 1.0, 0.5128], ["Si", 0.8333, 0.3333, 0.5128], ["Si", 0.0, 0.6667, 0.5128], ["Si", 0.0, 0.1667, 0.5128], ["C", 0.1667, 0.6667, 0.4983], ["C", 0.3333, 0.0, 0.4983], ["C", 0.1667, 0.1667, 0.4983], ["C", 0.3333, 0.5, 0.4983], ["C", 0.5, 0.8333, 0.4983], ["C", 0.5, 0.3333, 0.4983], ["C", 0.6667, 0.6667, 0.4983], ["C", 0.8333, 0.0, 0.4983], ["C", 0.6667, 0.1667, 0.4983], ["C", 0.8333, 0.5, 0.4983], ["C", 0.0, 0.8333, 0.4983], ["C", 0.0, 0.3333, 0.4983], ["Si", 0.1667, 0.6667, 0.4551], ["Si", 0.3333, 0.0, 0.4551], ["Si", 0.1667, 0.1667, 0.4551], ["Si", 0.3333, 0.5, 0.4551], ["Si", 0.5, 0.8333, 0.4551], ["Si", 0.5, 0.3333, 0.4551], ["Si", 0.6667, 0.6667, 0.4551], ["Si", 0.8333, 0.0, 0.4551], ["Si", 0.6667, 0.1667, 0.4551], ["Si", 0.8333, 0.5, 0.4551], ["Si", 0.0, 0.8333, 0.4551], ["Si", 0.0, 0.3333, 0.4551], ["C", 1.0, 0.5, 0.4408], ["C", 0.1667, 0.8333, 0.4408], ["C", 0.0, 0.0, 0.4408], ["C", 0.1667, 0.3333, 0.4408], ["C", 0.3333, 0.6667, 0.4408], ["C", 0.3333, 0.1667, 0.4408], ["C", 0.5, 0.5, 0.4408], ["C", 0.6667, 0.8333, 0.4408], ["C", 0.5, 1.0, 0.4408], ["C", 0.6667, 0.3333, 0.4408], ["C", 0.8333, 0.6667, 0.4408], ["C", 0.8333, 0.1667, 0.4408], ["Si", 1.0, 0.5, 0.3973], ["Si", 0.1667, 0.8333, 0.3973], ["Si", 0.0, 0.0, 0.3973], ["Si", 0.1667, 0.3333, 0.3973], ["Si", 0.3333, 0.6667, 0.3973], ["Si", 0.3333, 0.1667, 0.3973], ["Si", 0.5, 0.5, 0.3973], ["Si", 0.6667, 0.8333, 0.3973], ["Si", 0.5, 1.0, 0.3973], ["Si", 0.6667, 0.3333, 0.3973], ["Si", 0.8333, 0.6667, 0.3973], ["Si", 0.8333, 0.1667, 0.3973], ["C", 0.1667, 0.6667, 0.3829], ["C", 0.3333, 0.0, 0.3829], ["C", 0.1667, 0.1667, 0.3829], ["C", 0.3333, 0.5, 0.3829], ["C", 0.5, 0.8333, 0.3829], ["C", 0.5, 0.3333, 0.3829], ["C", 0.6667, 0.6667, 0.3829], ["C", 0.8333, 0.0, 0.3829], ["C", 0.6667, 0.1667, 0.3829], ["C", 0.8333, 0.5, 0.3829], ["C", 0.0, 0.8333, 0.3829], ["C", 0.0, 0.3333, 0.3829], ["H", 0.1667, 0.6667, 0.3584], ["H", 0.3333, 0.0, 0.3584], ["H", 0.1667, 0.1667, 0.3584], ["H", 0.3333, 0.5, 0.3584], ["H", 0.5, 0.8333, 0.3584], ["H", 0.5, 0.3333, 0.3584], ["H", 0.6667, 0.6667, 0.3584], ["H", 0.8333, 0.0, 0.3584], ["H", 0.6667, 0.1667, 0.3584], ["H", 0.8333, 0.5, 0.3584], ["H", 0.0, 0.8333, 0.3584], ["H", 0.0, 0.3333, 0.3584], ["Si", 0.0005, 0.5003, 0.0006], ["Si", 0.1642, 0.8342, 0.0003], ["Si", 0.0002, 0.0007, 0.9999], ["Si", 0.1655, 0.3303, 0.9994], ["Si", 0.3303, 0.6683, 0.9991], ["Si", 0.3356, 0.1667, 0.999], ["Si", 0.5013, 0.4998, 0.9984], ["Si", 0.6685, 0.8317, 0.0003], ["Si", 0.4989, 0.999, 0.001], ["Si", 0.6656, 0.3329, 0.9999], ["Si", 0.8309, 0.6663, 0.9981], ["Si", 0.8328, 0.1672, 0.0007], ["C", 0.1651, 0.6671, 0.0147], ["C", 0.3328, 0.9989, 0.0144], ["C", 0.1671, 0.1661, 0.0142], ["C", 0.3325, 0.5001, 0.0124], ["C", 0.5006, 0.8318, 0.0139], ["C", 0.5006, 0.3344, 0.0141], ["C", 0.6664, 0.6659, 0.0142], ["C", 0.8332, 0.0006, 0.0141], ["C", 0.6666, 0.1663, 0.0147], ["C", 0.8337, 0.5009, 0.0133], ["C", 0.9971, 0.833, 0.0138], ["C", 0.9999, 0.3331, 0.0142], ["Si", 0.1664, 0.6667, 0.0577], ["Si", 0.3331, 0.9998, 0.0575], ["Si", 0.1669, 0.1665, 0.0574], ["Si", 0.3333, 0.4999, 0.0568], ["Si", 0.4999, 0.8325, 0.0575], ["Si", 0.5, 0.3337, 0.0572], ["Si", 0.6666, 0.6662, 0.0574], ["Si", 0.8333, 0.0001, 0.0577], ["Si", 0.6666, 0.1666, 0.0578], ["Si", 0.8333, 0.5006, 0.0572], ["Si", 0.9991, 0.8331, 0.0573], ["Si", 1.0, 0.3332, 0.0577], ["C", 0.1667, 0.5, 0.072], ["C", 0.3333, 0.8333, 0.072], ["C", 0.1667, 1.0, 0.072], ["C", 0.3333, 0.3333, 0.072], ["C", 0.5, 0.6667, 0.072], ["C", 0.5, 0.1667, 0.072], ["C", 0.6667, 0.5, 0.072], ["C", 0.8333, 0.8333, 0.072], ["C", 0.6667, 1.0, 0.072], ["C", 0.8333, 0.3333, 0.072], ["C", 0.0, 0.6667, 0.072], ["C", 0.0, 0.1667, 0.072], ["Si", 0.1667, 0.5, 0.1154], ["Si", 0.3333, 0.8333, 0.1154], ["Si", 0.1667, 1.0, 0.1154], ["Si", 0.3333, 0.3333, 0.1154], ["Si", 0.5, 0.6667, 0.1154], ["Si", 0.5, 0.1667, 0.1154], ["Si", 0.6667, 0.5, 0.1154], ["Si", 0.8333, 0.8333, 0.1154], ["Si", 0.6667, 1.0, 0.1154], ["Si", 0.8333, 0.3333, 0.1154], ["Si", 0.0, 0.6667, 0.1154], ["Si", 0.0, 0.1667, 0.1154], ["C", 0.1667, 0.6667, 0.1299], ["C", 0.3333, 0.0, 0.1299], ["C", 0.1667, 0.1667, 0.1299], ["C", 0.3333, 0.5, 0.1299], ["C", 0.5, 0.8333, 0.1299], ["C", 0.5, 0.3333, 0.1299], ["C", 0.6667, 0.6667, 0.1299], ["C", 0.8333, 0.0, 0.1299], ["C", 0.6667, 0.1667, 0.1299], ["C", 0.8333, 0.5, 0.1299], ["C", 0.0, 0.8333, 0.1299], ["C", 0.0, 0.3333, 0.1299], ["Si", 0.1667, 0.6667, 0.1732], ["Si", 0.3333, 0.0, 0.1732], ["Si", 0.1667, 0.1667, 0.1732], ["Si", 0.3333, 0.5, 0.1732], ["Si", 0.5, 0.8333, 0.1732], ["Si", 0.5, 0.3333, 0.1732], ["Si", 0.6667, 0.6667, 0.1732], ["Si", 0.8333, 0.0, 0.1732], ["Si", 0.6667, 0.1667, 0.1732], ["Si", 0.8333, 0.5, 0.1732], ["Si", 0.0, 0.8333, 0.1732], ["Si", 0.0, 0.3333, 0.1732], ["C", 1.0, 0.5, 0.1875], ["C", 0.1667, 0.8333, 0.1875], ["C", 0.0, 0.0, 0.1875], ["C", 0.1667, 0.3333, 0.1875], ["C", 0.3333, 0.6667, 0.1875], ["C", 0.3333, 0.1667, 0.1875], ["C", 0.5, 0.5, 0.1875], ["C", 0.6667, 0.8333, 0.1875], ["C", 0.5, 1.0, 0.1875], ["C", 0.6667, 0.3333, 0.1875], ["C", 0.8333, 0.6667, 0.1875], ["C", 0.8333, 0.1667, 0.1875], ["Si", 1.0, 0.5, 0.2309], ["Si", 0.1667, 0.8333, 0.2309], ["Si", 0.0, 0.0, 0.2309], ["Si", 0.1667, 0.3333, 0.2309], ["Si", 0.3333, 0.6667, 0.2309], ["Si", 0.3333, 0.1667, 0.2309], ["Si", 0.5, 0.5, 0.2309], ["Si", 0.6667, 0.8333, 0.2309], ["Si", 0.5, 1.0, 0.2309], ["Si", 0.6667, 0.3333, 0.2309], ["Si", 0.8333, 0.6667, 0.2309], ["Si", 0.8333, 0.1667, 0.2309], ["C", 0.1667, 0.6667, 0.2453], ["C", 0.3333, 0.0, 0.2453], ["C", 0.1667, 0.1667, 0.2453], ["C", 0.3333, 0.5, 0.2453], ["C", 0.5, 0.8333, 0.2453], ["C", 0.5, 0.3333, 0.2453], ["C", 0.6667, 0.6667, 0.2453], ["C", 0.8333, 0.0, 0.2453], ["C", 0.6667, 0.1667, 0.2453], ["C", 0.8333, 0.5, 0.2453], ["C", 0.0, 0.8333, 0.2453], ["C", 0.0, 0.3333, 0.2453], ["H", 0.1667, 0.6667, 0.2699], ["H", 0.3333, 0.0, 0.2699], ["H", 0.1667, 0.1667, 0.2699], ["H", 0.3333, 0.5, 0.2699], ["H", 0.5, 0.8333, 0.2699], ["H", 0.5, 0.3333, 0.2699], ["H", 0.6667, 0.6667, 0.2699], ["H", 0.8333, 0.0, 0.2699], ["H", 0.6667, 0.1667, 0.2699], ["H", 0.8333, 0.5, 0.2699], ["H", 0.0, 0.8333, 0.2699], ["H", 0.0, 0.3333, 0.2699], ["O", 0.1638, 0.6741, 0.7392], ["O", 0.3516, 0.4158, 0.8741], ["Hf", 0.9027, 0.1997, 0.826], ["Hf", 0.3225, 0.3555, 0.6928], ["O", 0.1499, 0.8648, 0.8561], ["Hf", 0.1086, 0.0543, 0.8005], ["O", 0.1475, 0.3134, 0.9617], ["Mg", 0.118, 0.2773, 0.7487], ["O", 0.1698, 0.5066, 0.9134], ["O", 0.008, 0.6323, 0.8996], ["O", 0.2395, 0.2284, 0.7749], ["Hf", 0.7489, 0.7192, 0.7792], ["O", 0.5736, 0.3166, 0.8381], ["O", 0.8082, 0.1492, 0.6661], ["O", 0.734, 0.6722, 0.7258], ["O", 0.8358, 0.1718, 0.9615], ["O", 0.1715, 0.3392, 0.6647], ["O", 0.1692, 0.467, 0.7736], ["O", 0.2513, 0.9801, 0.7885], ["Hf", 0.4352, 0.1074, 0.8106], ["O", 0.1047, 0.3288, 0.8404], ["O", 0.3824, 0.4536, 0.8122], ["O", 0.0139, 0.4988, 0.9621], ["O", 0.5275, 0.6189, 0.763], ["O", 0.9566, 0.1365, 0.7837], ["Hf", 0.861, 0.3247, 0.694], ["O", 0.8226, 0.5547, 0.8462], ["Hf", 0.9944, 0.4948, 0.7597], ["Hf", 0.5559, 0.53, 0.8414], ["Mg", 0.5, 0.8338, 0.9389], ["O", 0.0184, 0.1706, 0.9084], ["O", 0.5355, 0.1736, 0.8963], ["O", 0.8184, 0.6689, 0.6674], ["Hf", 0.4418, 0.3981, 0.77], ["O", 0.7883, 0.9751, 0.722], ["O", 0.5237, 0.2565, 0.7762], ["O", 0.2841, 0.1474, 0.8354], ["Hf", 0.1869, 0.0135, 0.6942], ["Hf", 0.0433, 0.6566, 0.8552], ["O", 0.2332, 0.097, 0.898], ["O", 0.3124, 0.4575, 0.7298], ["O", 0.1508, 0.8245, 0.9629], ["Hf", 0.7069, 0.3627, 0.8778], ["O", 0.5115, 0.4909, 0.667], ["Hf", 0.7607, 0.0837, 0.7612], ["Hf", 0.8374, 0.9841, 0.9306], ["O", 0.1786, 0.1775, 0.7148], ["O", 0.9643, 0.869, 0.7811], ["Hf", 0.0067, 0.3365, 0.9325], ["O", 0.175, 0.845, 0.6661], ["Hf", 0.6621, 0.6284, 0.9295], ["Mg", 0.2768, 0.7794, 0.6957], ["Mg", 0.8234, 0.8861, 0.8583], ["O", 0.8263, 0.4582, 0.7208], ["Hf", 0.7695, 0.4235, 0.8086], ["Hf", 0.6165, 0.9608, 0.6945], ["Hf", 0.2333, 0.5303, 0.818], ["O", 0.7422, 0.0092, 0.8421], ["Hf", 0.3486, 0.5939, 0.8871], ["O", 0.5, 0.3547, 0.7219], ["Hf", 0.685, 0.4989, 0.6989], ["O", 0.3351, 0.1641, 0.9626], ["O", 0.4598, 0.815, 0.721], ["O", 0.8226, 0.3187, 0.9102], ["O", 0.4946, 0.9944, 0.6654], ["O", 0.9672, 0.3152, 0.731], ["O", 0.0053, 0.0559, 0.8415], ["O", 0.6785, 0.8343, 0.9617], ["O", 0.2132, 0.6238, 0.8569], ["O", 0.8176, 0.6635, 0.9605], ["O", 0.6714, 0.0033, 0.9163], ["Hf", 0.5594, 0.8737, 0.819], ["O", 0.639, 0.5062, 0.8908], ["O", 0.4472, 0.974, 0.8432], ["O", 0.9949, 0.0067, 0.9619], ["O", 0.0199, 0.8697, 0.7195], ["O", 0.9927, 0.4801, 0.6662], ["O", 0.8339, 0.2897, 0.7853], ["O", 0.372, 0.7241, 0.7942], ["O", 0.8097, 0.8295, 0.9026], ["O", 0.6667, 0.3205, 0.9628], ["O", 0.7142, 0.7357, 0.8268], ["O", 0.4728, 0.68, 0.8479], ["O", 0.8131, 0.3086, 0.845], ["Hf", 0.1851, 0.2054, 0.8674], ["Hf", 0.8458, 0.8456, 0.6984], ["O", 0.5793, 0.0418, 0.7897], ["O", 0.6797, 0.8426, 0.6667], ["O", 0.3288, 0.8302, 0.9075], ["O", 0.6322, 0.5091, 0.7979], ["O", 0.9998, 0.9855, 0.6658], ["Hf", 0.1493, 0.684, 0.9343], ["Hf", 0.6405, 0.1631, 0.9346], ["Hf", 0.3321, 0.985, 0.8809], ["O", 0.5138, 0.6847, 0.914], ["O", 0.5159, 0.5101, 0.9611], ["O", 0.3312, 0.1811, 0.6653], ["O", 0.6917, 0.8863, 0.7813], ["O", 0.6859, 0.3437, 0.6675], ["Hf", 0.3609, 0.6503, 0.7509], ["O", 0.8687, 0.578, 0.775], ["O", 0.0358, 0.5422, 0.8109], ["O", 0.3318, 0.6737, 0.6671], ["Mg", 0.1801, 0.1493, 0.9398], ["Mg", 0.1379, 0.8484, 0.7539], ["Mg", 0.4949, 0.161, 0.7352], ["O", 0.6651, 0.1373, 0.7229], ["O", 0.3237, 0.6878, 0.9618], ["O", 0.5085, 0.9992, 0.9633], ["O", 0.3141, 0.9826, 0.7222]]}, "definitions": "The barrier for holes is the channel's valence edge less the insulator's, and that for electrons is the insulator's conduction edge less the channel's. By our own rule, the glass's valence edge passes over one filled level for every 20 anions, which in oxides usually puts it 0.2 to 0.7 eV under the highest, and with nitrogen can put it further. Its conduction edge passes over up to as many empty levels that are spread over fewer than ten atoms.", "run_times": ["r²SCAN and HSE06 on the channel's crystal (8 atoms): 8 s on 16 vCPUs (Intel Xeon).", "melt, quench and vibrations of the glass with PET-MAD, 6 runs (98 atoms): 1,162 to 2,651 s each on 4 vCPUs (AMD EPYC, Intel Xeon).", "r²SCAN relaxation of the glass in the DFT code, 6 runs (98 atoms): 187 to 298 s each on 16 vCPUs (AMD EPYC).", "levels of the glass in the DFT code, once with HSE06 and twice with dielectric-dependent PBE0, 6 runs (98 atoms): 358 to 426 s each on 16 vCPUs (AMD EPYC).", "melt and quench of the insulator on the channel with PET-MAD, 10 runs (278 atoms): 808 to 1,559 s each on 16 vCPUs (AMD EPYC, Intel Xeon).", "r²SCAN relaxation of the stack in the DFT code, 10 runs (374 atoms): 238 to 761 s each on 16 vCPUs (AMD EPYC, Intel Xeon)."]}